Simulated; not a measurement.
{"formula": "MgCuBi", "space_group": "F-43m", "property": "Bader charges", "method": {"name": "r²SCAN, with Bader's analysis of the density", "program": "our DFT code", "known_error": "In our tests on over 100 crystals, our DFT code's and VASP's mean charges of an element differed by 0.01 e in the median, and by about 0.3 e at most, in perchlorates, where our DFT code's match a calculation with all the electrons."}, "notes": ["A Bader charge is not an oxidation state: in a salt it's usually smaller, and in an alloy it also counts how the atoms share the space.", "Our own script averages the atoms' charges, and gives any maximum of the density on a bond between two like atoms of a non-metal or metalloid to those atoms.", "Electrons between the atoms, as in an electride, count as an atom's unless the density has a maximum there.", "The values leave out spin–orbit coupling."], "structure": {"cell": {"a": 6.36}, "sites": [["Mg", "4a", 0, 0, 0], ["Cu", "4c", 0.25, 0.25, 0.25], ["Bi", "4b", 0.5, 0.5, 0.5]], "relaxed_in": "r²SCAN", "starting_structure": "a calculated one from the Materials Project"}, "values": {"mean_charges_e": {"Mg": 1.58, "Cu": -0.73, "Bi": -0.85}, "mean_basin_volumes_Å3": {"Mg": 7.0, "Cu": 20.6, "Bi": 36.7}}, "ground_state": {"method": "r²SCAN", "program": "our DFT code", "energy_above_hull_meV_per_atom": 29, "magnetic_order": "none"}, "run_times": {"this_property": ["Our DFT code, r²SCAN single point with Bader charges (3 atoms, 15×15×15 k-mesh): 15 s on 4 vCPUs (AMD EPYC)."]}}